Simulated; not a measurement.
{"formula": "C11H19N3O3", "space_group": "P1", "property": "spin–orbit splittings at the band edges", "method": {"name": "r²SCAN with spin–orbit coupling", "program": "dft", "known_error": "In our tests on 11 semiconductors with no atom heavier than tellurium, r²SCAN's split-off energies were typically 5% under the measured ones (in Carrier and Wei, arXiv:cond-mat/0403409), while its gaps are usually too narrow, and its spin splittings have had only one test against measurement (Sakano et al., arXiv:1205.3005)."}, "notes": ["The bands, and so the gap, were made self-consistent with spin–orbit coupling, with no atom moved.", "Coordinates of k are in the reciprocal axes of the conventional cell.", "The remaining notes are on the crystal's structure and ground state.", "In a crystal of molecules, the gap in r²SCAN+rVV10 was typically 35 to 45% narrower than by G₀W₀ in our tests."], "structure": {"cell": {"a": 5.569, "b": 7.221, "c": 8.06, "alpha": 107.35, "beta": 92.27, "gamma": 105.06}, "sites": [["C", "1a", 0, 0, 0], ["C", "1a", -0.0119, 0.9317, 0.6651], ["C", "1a", 0.1973, 0.4158, 0.2798], ["C", "1a", 0.284, 0.4611, 0.7656], ["C", "1a", 0.4495, 0.0241, 0.4042], ["C", "1a", 0.4649, 0.6663, 0.8499], ["C", "1a", 0.7282, 0.0971, 0.888], ["C", "1a", 0.7574, 0.2899, 0.3328], ["C", "1a", 0.8384, 0.9162, 0.8159], ["C", "1a", 0.8605, 0.5195, 0.1493], ["C", "1a", 0.9246, 0.3457, 0.1959], ["H", "1a", 0.0762, 0.8089, 0.6288], ["H", "1a", 0.1356, 0.0737, 0.7017], ["H", "1a", 0.1073, 0.4781, 0.7171], ["H", "1a", 0.2019, 0.0412, 0.9971], ["H", "1a", 0.2189, 0.5367, 0.4035], ["H", "1a", 0.255, 0.2933, 0.3066], ["H", "1a", 0.2463, 0.3857, 0.8644], ["H", "1a", 0.3194, 0.4729, 0.1927], ["H", "1a", 0.2612, 0.0407, 0.3855], ["H", "1a", 0.3558, 0.3684, 0.6577], ["H", "1a", 0.4308, 0.8631, 0.3743], ["H", "1a", 0.5289, 0.1036, 0.5404], ["H", "1a", 0.5911, 0.004, 0.1635], ["H", "1a", 0.6734, 0.4714, 0.0778], ["H", "1a", 0.6845, 0.6121, 0.6553], ["H", "1a", 0.8717, 0.6419, 0.2705], ["H", "1a", 0.8641, 0.9192, 0.5513], ["H", "1a", 0.946, 0.9051, 0.0832], ["H", "1a", 0.9962, 0.5751, 0.0687], ["O", "1a", 0.431, 0.7818, 0.9894], ["O", "1a", 0.5641, 0.1545, 0.8337], ["O", "1a", 0.7702, 0.4192, 0.4763], ["N", "1a", 0.6105, 0.1002, 0.2883], ["N", "1a", 0.6608, 0.718, 0.7646], ["N", "1a", 0.8923, 0.1728, 0.0382]], "relaxed_in": "r²SCAN+rVV10", "starting_structure": "a measured one from the Crystallography Open Database"}, "values": {"r²SCAN_gap_without_the_coupling_eV": 5.03, "r²SCAN_gap_with_the_coupling_eV": 5.03, "valence_top_at": "zone-boundary point k = (0, 0.5, 0)", "conduction_bottom_at": "zone-boundary point k = (0.5, 0, 0)", "valence_spin_splitting_meV": 0, "valence_spin_splitting_coefficient_α_eV_Å": "under 0.05", "conduction_spin_splitting_meV": 0, "conduction_spin_splitting_coefficient_α_eV_Å": "under 0.05"}, "ground_state": {"method": "r²SCAN+rVV10", "program": "dft", "energy_above_hull_meV_per_atom": 133, "magnetic_order": "none"}, "notes_on_the_results": {"notes": ["Without the coupling, neither edge is a threefold level that lies clear of the other bands, so no split-off energy is given.", "Spins at the valence edge: the band's two branches lie within 1 meV of each other. Near the zone-boundary point k = (0, 0.5, 0) they have no splitting that is linear in k, or one with a coefficient under 0.05 eV Å. The fit gives about 0.005, which is too small to be resolved here.", "Spins at the conduction edge: the band's two branches lie within 1 meV of each other. Near the zone-boundary point k = (0.5, 0, 0) they have no splitting that is linear in k, or one with a coefficient under 0.05 eV Å.", "The remaining notes are on the crystal's structure and ground state.", "Its volume ends 7% smaller than in the measured structure from which it began. The calculation leaves out thermal and zero-point expansion."]}, "run_times": {"this_property": ["r²SCAN single point, 2 runs (36 atoms): 7 s (36 k-points) and 14 s (140 k-points) on 16 vCPUs (AMD EPYC).", "r²SCAN single point with band energies, 3 runs (36 atoms, 36 k-points): from 9 s (bands at 30 k-points) to 15 s (bands at 156 k-points) on 16 vCPUs (AMD EPYC), summing to 38 s.", "r²SCAN+SOC single point with band energies (36 atoms, 36 k-points, with a search for the band edges over many further k-points): 60 s on 16 vCPUs (AMD EPYC).", "Together these used 32 vCPU-minutes."]}}